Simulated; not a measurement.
{"formula": "KO3", "space_group": "I4/mcm", "property": "band gap", "method": {"name": "HSE06, without phonons or spin–orbit coupling", "program": "dft", "known_error": "We have no test on such magnets, and in our tests on 44 magnetic insulators of 3d metals HSE06 missed the measured gap by 0.7 eV on average."}, "notes": ["HSE06's band edges were sought on its k-mesh, at points where the ground state's bands lie at or near their edges, and where its own levels pointed to a narrower gap. So a place that symmetry doesn't fix is usually taken from those bands, and is only rough.", "Coordinates of k are in the reciprocal axes of the conventional cell.", "The remaining notes are on the crystal's structure and ground state.", "r²SCAN can choose the wrong magnetic order, or give one to a crystal that really has none."], "values": {"band_gap_eV": 3.36, "gap_type": "indirect, but nearly direct", "valence_top_at": "zone-boundary point k = (1, 0, 0)", "conduction_bottom_at": "near k = (0, 0, 0.55)", "least_direct_gap_eV": 3.38, "least_direct_gap_at": "near k = (0, 0, 0.67)", "sizes_of_the_largest_moments_within_atomic_spheres_μB": {"O": 0.31}}, "structure": {"cell": {"a": 8.614, "c": 7.066}, "sites": [["K", "4a", 0, 0, 0.25], ["K", "4b", 0, 0.5, 0.25], ["O", "8h", 0.22, 0.72, 0], ["O", "16k", 0.0665, 0.7507, 0]], "relaxed_in": "r²SCAN", "starting_structure": "a measured one from the Crystallography Open Database"}, "ground_state": {"method": "r²SCAN", "program": "dft", "energy_above_hull_meV_per_atom": 45, "band_gap_eV": 1.73, "magnetic_order": "antiferromagnetic"}, "run_times": {"this_property": ["HSE06 single point with band energies (16 atoms, 3×3×3 k-mesh, bands at 5 k-points, spin-polarised): 39 s on 16 vCPUs (AMD EPYC)."]}}